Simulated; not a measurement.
{"material": "amorphous Sb₃₃Ag₁₁S₃₉Te₁₇", "nominal_atomic_percent": {"Ag": 11.0, "S": 39.0, "Sb": 33.0, "Te": 17.0}, "how_its_cells_were_made": "The learned potential PET-MAD-S 1.6 cooled 6 melts of about 100 atoms (starting temperature 1300 to 1600 K) at 14 to 17 K/ps, under 1 GPa and with its pressure corrected to DFT's, to 45% of their starting temperature, and then to 300 K in a few ps. VASP, in r²SCAN+rVV10 without spin, then relaxed each glass's atoms and volume at 0 K. The melts were cooled under a load, which was chosen to bring six trial glasses near their measured densities. So fast a quench leaves more disorder than a real glass has, and the composition may really crystallise or unmix.", "cell": "Number 6 of 6. One cell's values scatter about the glass's.", "atoms_in_the_cell": {"Ag": 11, "S": 39, "Sb": 33, "Te": 17}, "structure": {"method": "A learned potential's quench, last relaxed in r²SCAN+rVV10 by our DFT code.", "cubic_cell_side_angstrom": 14.125, "positions_angstrom": {"Ag": [[8.32, 4.83, 9.0], [7.78, 4.97, 1.56], [10.91, 4.67, 10.36], [1.14, 0.06, 4.32], [3.69, 0.03, 3.11], [6.57, 2.38, 2.29], [6.89, 14.11, 5.59], [0.32, 6.64, 1.37], [7.14, 9.17, 1.08], [1.83, 10.41, 8.14], [4.44, 8.55, 1.43]], "S": [[7.51, 0.05, 11.73], [14.11, 9.3, 3.0], [2.0, 6.49, 12.67], [9.44, 2.74, 9.78], [0.02, 0.94, 2.21], [13.46, 12.27, 11.22], [3.01, 0.12, 0.64], [1.15, 5.36, 6.14], [12.58, 7.57, 5.4], [7.62, 13.65, 7.89], [8.27, 11.03, 4.16], [12.29, 5.17, 8.24], [11.74, 13.72, 0.05], [10.49, 8.31, 2.61], [4.88, 11.81, 12.28], [12.05, 12.03, 3.29], [0.74, 1.09, 10.85], [5.49, 10.66, 7.74], [2.67, 7.24, 8.18], [10.84, 10.42, 12.55], [9.18, 1.95, 13.82], [8.0, 7.23, 9.51], [1.2, 4.6, 10.09], [11.45, 0.1, 8.41], [1.15, 2.08, 7.5], [5.67, 2.41, 13.97], [11.05, 7.01, 11.33], [2.08, 9.75, 11.49], [7.75, 11.0, 10.37], [4.98, 5.28, 10.35], [13.55, 8.34, 13.76], [2.46, 3.58, 1.36], [6.67, 14.02, 3.13], [8.99, 8.14, 6.07], [11.02, 10.58, 9.14], [2.65, 12.41, 9.46], [4.68, 1.45, 10.41], [12.74, 0.62, 5.21], [0.62, 11.67, 0.7]], "Sb": [[5.31, 6.43, 6.63], [2.4, 12.1, 11.96], [4.38, 5.82, 12.75], [11.37, 12.98, 6.24], [1.91, 8.7, 13.74], [0.14, 13.96, 14.1], [10.93, 1.21, 12.4], [12.64, 9.91, 10.94], [5.82, 13.33, 10.15], [0.62, 11.34, 4.2], [7.87, 11.22, 7.86], [10.75, 6.24, 4.22], [0.26, 3.21, 5.43], [11.81, 0.34, 2.78], [8.68, 7.85, 11.83], [12.12, 7.6, 7.77], [6.64, 2.34, 11.59], [11.64, 3.89, 6.27], [0.36, 13.41, 9.23], [9.89, 1.83, 7.58], [13.83, 2.82, 9.41], [11.18, 5.74, 13.6], [5.46, 7.51, 9.4], [12.7, 10.28, 1.2], [3.25, 2.26, 13.58], [6.68, 8.56, 5.29], [4.91, 11.55, 5.3], [5.52, 12.97, 0.32], [2.59, 4.67, 8.05], [10.38, 9.73, 4.61], [9.97, 12.02, 10.85], [8.76, 12.86, 2.61], [4.36, 5.17, 1.92]], "Te": [[8.99, 3.34, 3.39], [13.42, 11.07, 6.71], [0.57, 8.05, 9.12], [3.36, 13.89, 5.93], [12.89, 4.89, 2.83], [2.61, 7.04, 2.87], [2.71, 9.76, 5.57], [5.5, 8.35, 12.85], [8.4, 5.26, 13.05], [8.13, 11.49, 0.18], [4.16, 2.87, 3.81], [10.93, 3.24, 1.37], [6.72, 7.18, 2.87], [7.35, 4.51, 6.38], [4.15, 11.24, 2.11], [12.76, 3.54, 12.64], [5.46, 2.39, 6.34]]}}, "density": {"method": "The volume that VASP's r²SCAN+rVV10 gave after the learned potential's quench.", "known_error": "It was about 4% under the measured density in 32 chalcogenide glasses and films.", "g_per_cm3": 5.08}, "thermal_conductivity": {"method": "Calculated by the harmonic theory of Allen and Feldman, in r²SCAN+rVV10 without spin, by our plane-wave PAW DFT code. That relaxed the cell's atoms again at its volume, to 0.003 eV/Å, and found its force constants by perturbation theory, at 420 eV and Γ. They were interpolated to 4×4×4 wavevectors, with the long-ranged forces of the Born charges. A mode's diffusivity sums its couplings to the others by the heat flux, and we gave that sum's delta function a Gaussian's standard deviation of 0.38 meV, which is four spacings of the lower half of the modes. The modes have Bose–Einstein statistics, and the structure is frozen at every temperature. Anharmonicity, the long free paths of sound waves, any electrons' heat and a film's interfaces are left out.", "known_error": "It usually reads low, and it failed its check on changes. For about 35 chalcogenide glasses and films at room temperature, it gave a median of about 0.75 of the measured value, and 0.6 to 1.15 for eight in ten. Most bulk selenides read about 0.7, as did Ge₂Sb₂Te₅, the best-measured film, while one laboratory's films and two Te-rich glasses mostly read high. It followed the changes among bulk Ge–Ga–Se glasses, but among like tellurides it did worse than assuming none. Other temperatures are unchecked, and many such glasses soften or crystallise below 600 K.", "at_300_k_w_per_m_k": 0.169, "along_x_y_and_z_at_300_k_w_per_m_k": [0.154, 0.182, 0.172], "by_temperature_w_per_m_k": {"100 K": 0.146, "150 K": 0.159, "200 K": 0.164, "250 K": 0.168, "300 K": 0.169, "400 K": 0.171, "500 K": 0.172, "600 K": 0.173}}, "run_times": ["r²SCAN+rVV10 relaxation, perturbation theory with a field and Allen–Feldman sums in our DFT code (100 atoms): 2,855 s on 16 vCPUs (AMD EPYC)."]}